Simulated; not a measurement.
{"formula": "MgPuO4", "space_group": "P2_1/c", "property": "electric field gradients and quadrupole couplings", "method": {"name": "r²SCAN+U (U = 1 eV on Pu)", "program": "dft", "known_error": "In our tests on 74 crystals, none a known magnet or with a U, 83 quadrupole couplings lay typically 10% from the measured ones, but small ones can be far off, and in four salts with nearly degenerate d orbitals Fe's Mössbauer splittings were mostly 1.6 to 3 times too large."}, "notes": ["The gradients are for atoms at rest. Vzz is the tensor's principal value of largest size. A coupling is the size of eQVzz/h, for the isotope's tabulated quadrupole moment Q (Stone, IAEA, INDC(NDS)-0833, 2021). A site's number counts its element's sites in the structure's order.", "Spin–orbit coupling is left out, which can move the gradients at and beside Pu. In our tests it moved some heavy elements' by next to nothing, and Bi's in Bi₂Se₃ by over half.", "The gradients are those of the magnetic state, whose order, uneven filling of the orbitals or slight distortion can give a site a gradient or an asymmetry that the structure's symmetry forbids. Where it makes a site's atoms differ, the largest is given. An NQR line leaves out the hyperfine field of that order, which would split it.", "The remaining notes are on the crystal's structure and ground state.", "r²SCAN+U can choose the wrong magnetic order, or give one to a crystal that really has none."], "caution": "The crystal's structure or ground state is in some doubt; see the notes after the results.", "structure": {"cell": {"a": 5.695, "b": 4.96, "c": 6.047, "beta": 115.31}, "sites": [["Mg", "2a", 0, 0, 0], ["Pu", "2d", 0.5, 0, 0.5], ["O", "4e", 0.1792, 0.1899, 0.3611], ["O", "4e", 0.3348, 0.6998, 0.6613]], "relaxed_in": "r²SCAN+U (U = 1 eV on Pu)", "starting_structure": "a guess, made by putting other elements into another crystal's structure, and relaxing or resizing it with learned potentials"}, "values": {"sites": {"Mg": {"Vzz_1e21_V_per_m2": -2.87, "asymmetry": 0.12, "Vzz_axis": "towards a neighbouring O", "isotope": "25Mg", "quadrupole_coupling_size_MHz": 13.8, "highest_NQR_line_MHz": 4.13}, "Pu": {"Vzz_1e21_V_per_m2": null}, "O1": {"Vzz_1e21_V_per_m2": 5.23, "asymmetry": 0.23, "isotope": "17O", "quadrupole_coupling_size_MHz": 3.24, "highest_NQR_line_MHz": 0.962}, "O2": {"Vzz_1e21_V_per_m2": 4.16, "asymmetry": 0.31, "isotope": "17O", "quadrupole_coupling_size_MHz": 2.57, "highest_NQR_line_MHz": 0.758}}}, "ground_state": {"method": "r²SCAN+U", "program": "dft", "energy_above_hull_meV_per_atom": 85, "magnetic_order": "ferromagnetic", "kind_of_order_is_decided_in_this_method": false}, "notes_on_the_results": {"notes": ["In 10²¹ V/m², Vzz comes out as +66.0 (asymmetry 0.30) at Pu. That isn't given as a value, since the f shell may be partly filled, and this calculation can't be relied on for which of its orbitals are filled.", "Among the atoms of Mg, Vzz lies along 2 different directions.", "The remaining notes are on the crystal's structure and ground state.", "The ground state's moments on plutonium are the spins alone, without the orbital moments that spin–orbit coupling brings. The real moments on plutonium, and their order, may be quite different, or they may vanish.", "The magnetic order is undecided, since the lowest states are too close to rank with confidence.", "The gap depends on the order: in r²SCAN+U and on the same k-points, another state, with opposed spins and no net moment, has a gap that is 0.10 eV wider.", "The electrons with a U may settle in several states, and this is the lowest that a search found in this cell."]}, "run_times": {"this_property": ["r²SCAN+U single point with electric field gradients (12 atoms, 288 k-points, spin-polarised): 35 s on 16 vCPUs (Intel Xeon)."]}}